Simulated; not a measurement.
{"formula": "MoS2", "space_group": "P6_3/mmc", "property": "point defect", "of": {"defect": "Rh on Mo's site"}, "method": {"name": "r²SCAN+rVV10 supercell at one k-point, searched from several starting structures in PBEsol, corrected for its size, and set against HSE06's band edges, with the energies of the states that are stable or nearly so from a larger supercell of 114 atoms", "program": "VASP 6.6.1, with our DFT code for the band edges and the permittivity, and pydefect 0.10.1 for the correction", "known_error": "Twenty-nine levels of Ti to Cu, nearly all in tetrahedral semiconductors, were 0.2 eV from measured ones on average, but both in gaps of over 3.5 eV were 0.8 too high; formation energies were 0.5 eV off for Schottky and Frenkel pairs, nearly all in halides, and a like calculation of neutral oxygen vacancies was 0.8 eV off; those tests had no larger supercell and no 4d or 5d guest."}, "notes": ["Charges from +1 to −3 were calculated, in a supercell of 54 atoms whose images lie 9.5 Å apart. There, at one mean-value k-point, away from Γ, VASP relaxed 25 defect structures with PBEsol, and then, with r²SCAN+rVV10, the best at each charge that the defect held. A relaxation stops, often at its first step in the second functional, once it is predicted to gain under 4 meV more in the first or 8 meV in the second, and that gain is counted. One that runs out of steps may have up to 50 meV left. The size correction (after Kumagai and Oba) uses a static permittivity of 5.8 to 14.8 by axis."], "caution": "The crystal's structure or ground state is in some doubt; see the notes after the results.", "structure": {"cell": {"a": 3.173, "c": 12.435}, "sites": [["Mo", "2c", "1/3", "2/3", 0.25], ["S", "4f", "1/3", "2/3", 0.6249]], "relaxed_in": "r²SCAN+rVV10", "starting_structure": "a measured one from the Crystallography Open Database"}, "values": {"host_band_gap_eV": 1.47, "stable_charges": [1, 0, -1, -2], "transition_levels": [{"charges": "+1/0", "above_valence_band_eV": 0.35, "below_conduction_band_eV": 1.13}, {"charges": "0/-1", "above_valence_band_eV": 0.77, "below_conduction_band_eV": 0.71}, {"charges": "-1/-2", "above_valence_band_eV": 1.41, "below_conduction_band_eV": 0.07}], "formation_energy_with_fermi_level_at_valence_band_top_eV": {"+1": 2.51, "0": 2.86, "-1": 3.63, "-2": 5.03, "-3": 6.91}, "formation_energy_with_fermi_level_in_mid_gap_eV": 2.86, "growth_for_these_energies": {"favours_the_defect": "most", "chemical_potentials_from_elements_at_0_K_eV": {"Rh": -1.18, "Mo": -2.38}, "in_equilibrium_with": ["solid RhS₂ (structure by analogy)"]}, "unpaired_electrons": {"+1": null, "0": 1, "-1": 0, "-2": 1}, "capture_of_a_carrier": {"charge_before": -1, "captures": "hole", "zero_phonon_line_eV": 0.77, "relaxation_energy_eV": 0.14, "mean_phonon_energy_meV": 23, "huang_rhys_factor": 6.1, "classical_barrier_to_nonradiative_capture_eV": 0.72, "emission_peak_if_radiative_eV": 0.63, "emission_width_at_300_K_eV": 0.2}}, "ground_state": {"method": "r²SCAN+rVV10", "program": "our DFT code", "energy_above_hull_meV_per_atom": 0, "magnetic_order": "none"}, "notes_on_the_results": {"notes": ["Aligned by the mean electrostatic potential, HSE06's valence-band top lies 0.28 eV below r²SCAN+rVV10's, and its conduction-band bottom 0.18 eV above r²SCAN+rVV10's, whose gap is 1.02 eV with the supercell's settings. Unless it is said below, a deep level stays put while those edges move, so its depth changes by that edge's shift.", "With r²SCAN+rVV10, VASP also relaxed the states that are stable or nearly so in a larger supercell, of 114 atoms whose images lie 13.8 Å apart, and corrected them likewise. That changed their energies by +0.20 eV at +1, +0.16 eV at 0, +0.14 eV at −1, +0.08 eV at −2 and +0.28 eV at −3. The results include those changes, while the structures, the relaxation that follows a capture and any other state's energy are the first cell's. Counting from the valence-band top, the first cell alone gave (+1/0) at 0.39 eV; (0/−1) at 0.78 eV; (−1/−2) at 1.46 eV. A still larger cell might move the formation energy by up to as much again, either way.", "At a charge of −1, it has 5 S at 2.28 to 2.43 Å and 1 Mo at 2.77 Å, where Mo had 6 S at 2.40 Å (of which 1 S is now 3.22 Å away), and lies 0.5 Å off the site. At a charge of −2, with one unpaired electron and 62% of the atoms' spin on two Mo and one Rh, it has 5 S at 2.29 to 2.44 Å and 1 Mo at 2.75 Å, where Mo had 6 S at 2.40 Å (of which 1 S is now 3.23 Å away), and lies 0.6 Å off the site. At a charge of 0, with one unpaired electron and 70% of the atoms' spin on two Mo and one Rh, it has 5 S at 2.28 to 2.41 Å, where Mo had 6 S at 2.40 Å (of which 1 S is now 3.19 Å away), and lies 0.5 Å off the site. At a charge of +1, it has 6 S at 2.33 to 2.40 Å, where Mo had 6 S at 2.40 Å, and lies 0.3 Å off the site.", "At a charge of −1 the defect can capture a hole from the valence-band top, which frees 0.77 eV. The atoms then move, by 1.9 amu^½ Å in mass-weighted distance, and give 0.14 eV to phonons, so the emission peaks at 0.63 eV. By the forces that set off that motion, the phonons' mean energy is 23 meV, and so the Huang–Rhys factor is 6.1. That makes the band 0.13 eV wide at half its height in the cold, and 0.20 eV at 300 K. The two states' parabolas cross 0.72 eV up, which is the classical barrier to capture without light. Any error in HSE06's gap passes into these energies. Stiff modes rule the phonons' mean energy, so the Huang–Rhys factor is a lower bound. This isn't the light of a transition within Rh's own d or f shells, which wasn't calculated. In our tests in GaN, this method's emission peaks were 0.15 to 0.9 eV too low.", "Where Rh has a partly filled d or f shell, its levels are less sure, since r²SCAN misplaces such a shell. The spin isn't settled, since in the first supercell, with two unpaired electrons the charge of +1 lies only about 0.13 eV higher than with none. That near the conduction-band bottom, and at so high a charge, (−1/−2) may not lie in the gap at all, given the error of the correction for the cell's size. Not every starting structure settled in the search for a distortion that traps a hole at a charge of −3, so a lower state at a charge of −2 may have been missed.", "At a charge of −3, where it isn't stable, the last carriers may be the band's own, which only so small a cell holds near the defect. The level (−1/−2) lies inside r²SCAN's own conduction band, and would leave the gap if it moved with that edge to HSE06's. Each charge's spin was chosen at a k-point that splits degenerate levels, and in PBEsol unless another came close there, so a higher one may be the true one. Only the nearest neighbours are listed, so longer bonds may be left out.", "The functionals r²SCAN+rVV10 and HSE06 agree that this defect can turn positive (a donor level) or negative (an acceptor level), but not on its charges: in r²SCAN+rVV10 it is stable at a charge of +1, 0, −1 and −2; in HSE06 at +1, 0 and −1. A level counts here however deep it is, and needn't dope the crystal. Of the levels that can be compared, (+1/0) differs most: r²SCAN+rVV10 and HSE06 put it 24% and 21% of the way up their gaps, and differ by 3% of the gap. These results aren't independent: the hybrid starts from r²SCAN+rVV10's structures and spins and tries no other charge, and r²SCAN+rVV10 takes HSE06's band edges. The defect wasn't calculated in DD-RSH-CAM.", "Across a series of dopants on Mo's site in this crystal, r²SCAN+rVV10, HSE06 and DD-RSH-CAM agree on the trend of the levels that all three give as values. Among 20 dopants, 224 pairs of those levels have the same charges and lie at least 5% of the gap apart in some functional, and all three put 224 of these pairs in the same order. That leaves out any level that one of them doesn't settle, on which they may agree less. On whether a dopant can turn positive, negative, both or neither anywhere in the gap, they agree for 19 of the 20 whose stable charges all three give.", "The remaining notes are on the crystal's structure and ground state.", "At its size, the gap in r²SCAN+rVV10 is typically 20 to 40% too narrow, by our tests, and can be under half the real one."]}, "run_times": {"this_property": ["Our DFT code, r²SCAN single point, 2 runs (6 atoms): 4 s (98 k-points) and 9 s (432 k-points) on 4 vCPUs (Intel Xeon).", "Our DFT code, r²SCAN single point with band energies, 4 runs (6 atoms): from 7 s (98 k-points, bands at 8 k-points) to 11 s (98 k-points, bands at 79 k-points) on 4 vCPUs (Intel Xeon), summing to 34 s.", "Our DFT code, HSE06 single point with band energies (6 atoms, 243 k-points, bands at 4 k-points): 47 s on 16 vCPUs (Intel Xeon).", "Our DFT code, r²SCAN DFPT Γ-point phonons, permittivity and Born charges with their ground state (6 atoms, 243 k-points, further k-points of its own for the field's response): 12 s on 16 vCPUs (Intel Xeon).", "pydefect, finite-size charge corrections, 32 runs: 2 to 3 s each on 4 vCPUs, summing to 74 s.", "Its runs, timed or not, include those on the perfect crystal, and any on an element, but not those behind its hull of competing phases."]}}